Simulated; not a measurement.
{"formula": "AgBr", "space_group": "Fm-3m", "property": "relaxed structure and ground state", "method": {"name": "r²SCAN", "program": "dft", "in_general": "The crystal is relaxed with density functional theory in a plane-wave PAW code, using r²SCAN, a meta-GGA functional, with spin. DFT starts from a learned potential's guess (PET-MAD or PET-OMat) where that lies near the starting structure, and from the starting structure too where the guess goes far. A few collinear magnetic orders are tried wherever a moment survives, and the relaxation keeps the starting symmetry unless such an order lowers it. All this is at 0 K, for perfectly ordered crystals, without zero-point energy, spin–orbit coupling, a Hubbard U or long-range dispersion forces."}, "structure": {"cell": {"a": 5.785}, "sites": [["Ag", "4a", 0, 0, 0], ["Br", "4b", 0.5, 0.5, 0.5]], "relaxed_in": "r²SCAN", "starting_structure": "a measured one from the Crystallography Open Database", "before_relaxation": {"space_group": "Fm-3m", "cell": {"a": 5.772}, "sites": [["Ag", "4a", 0, 0, 0], ["Br", "4b", 0.5, 0.5, 0.5]]}}, "values": {"volume_Å3_per_atom": 24.2, "density_g_per_cm3": 6.44, "formation_energy_eV_per_atom": -0.456, "cohesive_energy_eV_per_atom": 2.56, "band_gap_eV": 1.29, "least_direct_gap_eV": 3.2, "magnetic_order": "none"}, "measured": ["Measured at an unlisted temperature: a = 5.772 Å (Hull and Keen, Physical Review B, 1999; COD 9011682). The relaxed volume is 0.7% larger."], "notes_on_the_results": {"notes": ["Relaxed AgBr: space group Fm-3m, 2 atoms in the primitive cell, 24.20 Å³ per atom, 6.44 g/cm³", "Neighbours: Ag has 6 Br at 2.89 Å [AgBr₆ octahedron]. Br has 6 Ag at 2.89 Å.", "Formation energy: −0.456 eV per atom, from fcc Ag (space group Fm-3m) and solid Br₂ (space group Cmce).", "Magnetism: no moments. No lower state came from starting with parallel or opposed spins.", "Band gap (r²SCAN): 1.29 eV, indirect, from L to Γ. The least direct gap is 3.20 eV, at a point near k = (0.04, 0.04, 0). Here k is in the reciprocal axes of the conventional cell."]}, "run_times": {"this_calculation": ["r²SCAN single point, 5 runs: from 1 s (2 atoms, 128 k-points, light settings) to 2 s (2 atoms, 9×9×9 k-mesh) on 4 vCPUs, summing to 8 s.", "r²SCAN relaxation (2 atoms, 6×6×6 k-mesh, 4 steps): 4 s on 4 vCPUs (Intel Xeon 6975P-C).", "r²SCAN single point with band energies, 3 runs (2 atoms, 6×6×6 k-mesh): from 1 s (bands at 5 k-points) to 2 s (bands at 8 k-points) on 4 vCPUs (Intel Xeon), summing to 5 s.", "Together these used 68 vCPU-seconds."]}}